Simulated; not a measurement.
{"formula": "Y4Ge3S12", "space_group": "R3c", "property": "spin–orbit splittings at the band edges", "method": {"name": "r²SCAN with spin–orbit coupling", "program": "dft", "known_error": "In our tests on 11 semiconductors with no atom heavier than tellurium, r²SCAN's split-off energies were typically 5% under the measured ones (in Carrier and Wei, arXiv:cond-mat/0403409), while its gaps are usually too narrow, and its spin splittings have had only one test against measurement (Sakano et al., arXiv:1205.3005)."}, "notes": ["The bands, and so the gap, were made self-consistent with spin–orbit coupling, with no atom moved.", "Coordinates of k are in the reciprocal axes of the conventional cell.", "The remaining notes are on the crystal's structure and ground state.", "The gap in r²SCAN is typically 20 to 30% too narrow, by our tests."], "structure": {"cell": {"a": 19.19, "c": 7.752}, "sites": [["Y", "6a", 0, 0, 0], ["Y", "18b", 0.0091, 0.2365, 0.2221], ["Ge", "18b", 0.1469, 0.4684, 0.3363], ["S", "18b", 0.0635, 0.3921, 0.5418], ["S", "18b", 0.0901, 0.204, 0.5092], ["S", "18b", 0.1221, 0.0566, 0.2493], ["S", "18b", 0.1494, 0.3791, 0.1628]], "relaxed_in": "r²SCAN", "starting_structure": "a guess, made by putting other elements into another crystal's structure, and relaxing or resizing it with learned potentials"}, "values": {"r²SCAN_gap_without_the_coupling_eV": 2.36, "r²SCAN_gap_with_the_coupling_eV": 2.33, "valence_top_at": "Γ", "conduction_bottom_at": "near k = (0.04, 0.62, 0.04)", "valence_spin_splitting_meV": 0, "valence_spin_splitting_coefficient_α_eV_Å": "under 0.05", "conduction_spin_splitting_meV": 2}, "ground_state": {"method": "r²SCAN", "program": "dft", "energy_above_hull_meV_per_atom": 20, "magnetic_order": "none"}, "notes_on_the_results": {"notes": ["Without the coupling, the valence edge at Γ has three levels within 73 meV. With it, the second pair of levels there lies 51 meV lower than the first, and the third 101 meV lower. The closest fit to one threefold level has a split-off energy of 52 meV. That doesn't count as a value, since the fit misses one of the levels by 17 meV.", "Without the coupling, the conduction edge isn't a threefold level that lies clear of the other bands, so it gets no split-off energy.", "Spins at the valence edge: the band's two branches lie within 1 meV of each other. Near Γ they have no splitting that is linear in k, or one with a coefficient under 0.05 eV Å.", "Spins at the conduction edge: the band's two branches lie 1.7 meV apart. The edge lies 0.159 Å⁻¹ from the zone-boundary point k = (0.5, 0.5, 0), where time reversal makes them meet, and 15 meV lower than the band there. That is more than the splitting, so the edge has been moved by something else, and no linear coefficient describes it."]}, "run_times": {"this_property": ["r²SCAN+SOC single point with band energies (38 atoms, 3×3×3 k-mesh, with a search for the band edges over many further k-points): 3.0 min on 16 vCPUs (AMD EPYC)."]}}